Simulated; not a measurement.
{"formula": "AgInO2", "space_group": "R-3m", "property": "point defect", "of": {"defect": "O vacancy"}, "method": {"name": "HSE06 supercell at one k-point, with the atoms held where r²SCAN left them after a search in PBEsol, and corrected for its size", "program": "VASP 6.6.1, with our DFT code for the band gap and the permittivities, and pydefect 0.10.1 for the correction", "known_error": "Seven anion vacancies' levels were 0.5 eV from measured ones on average."}, "notes": ["Charges from +2 to 0 were calculated, in a supercell of 64 atoms whose images lie 9.9 Å apart. There, at one k-point, VASP relaxed seven defect structures with PBEsol, and then, with r²SCAN, the best at each charge that the defect held. A relaxation stops, often at its first step in the second functional, once it is predicted to gain under 4 meV more in the first or 8 meV in the second, and that gain is counted. One that runs out of steps may have up to 50 meV left. The size correction (after Kumagai and Oba) uses a static permittivity of 7.4 to 9.0 by axis.", "The remaining notes are on the crystal's structure and ground state.", "r²SCAN puts Cu's and Ag's filled d levels too high, so such a compound's gap is typically 0.8 to 1.5 eV too narrow, and can close."], "caution": "Some of these results are doubtful; see the notes after them.", "structure": {"cell": {"a": 3.284, "c": 18.951}, "sites": [["Ag", "3a", 0, 0, 0], ["In", "3b", 0, 0, 0.5], ["O", "6c", 0, 0, 0.11]], "relaxed_in": "r²SCAN", "starting_structure": "a measured one from the Crystallography Open Database"}, "values": {"host_band_gap_eV": 1.62, "stable_charges": [2, 1, 0], "further_charges_may_be_stable": true, "transition_levels": [{"charges": "+2/+1", "above_valence_band_eV": 0.38, "below_conduction_band_eV": 1.24}, {"charges": "+1/0", "above_valence_band_eV": 0.93, "below_conduction_band_eV": 0.69}]}, "ground_state": {"method": "r²SCAN", "program": "our DFT code", "energy_above_hull_meV_per_atom": 0, "magnetic_order": "none"}, "notes_on_the_results": {"notes": ["VASP then ran HSE06 on three of the defect's structures and on the perfect cell, with the atoms held. Those are the states that were stable in r²SCAN or might become so, and the hybrid hasn't tested any other charge. The valence-band top is the perfect cell's highest level, moved by r²SCAN's step from its k-point to the true top, and the gap of 1.6 eV is HSE06's by our DFT code.", "As the Fermi level rises through the gap, the defect's charge goes from +2 to +1, then 0. (+2/+1) lies 0.38 eV above the valence-band top and 1.24 eV below the conduction-band bottom. (+1/0) lies 0.93 eV above the valence-band top and 0.69 eV below the conduction-band bottom. No negative state was found to be stable in the gap.", "Counting from the valence-band top, the study from r²SCAN's energies, in the same gap, has (+1/0) at 0.85 eV. Not all of that study's levels are settled.", "At a charge of +2, its nearest Ag (at first 2.08 Å away) moves about 0.05 Å inwards, and its 3 nearest In (at first 2.18 Å away) move about 0.2 Å outwards. At a charge of +1, with one unpaired electron, its nearest Ag (at first 2.08 Å away) moves about 0.25 Å inwards, and its 3 nearest In (at first 2.18 Å away) move about 0.1 Å outwards. At a charge of 0, its nearest Ag (at first 2.08 Å away) moves about 0.4 Å inwards, and its 3 nearest In (at first 2.18 Å away) move about 0.05 Å inwards.", "No run was made at a negative charge, since the search stops where PBEsol shows no level of the defect's own for more electrons, so such a state isn't ruled out."]}, "run_times": {"this_property": ["Our DFT code, r²SCAN single point (4 atoms, 196 k-points): 3 s on 4 vCPUs (AMD EPYC).", "Our DFT code, HSE06 single point with band energies (4 atoms, 256 k-points, bands at 3 k-points): 82 s on 16 vCPUs (Intel Xeon).", "Our DFT code, r²SCAN single point with band energies (4 atoms, 432 k-points, bands at 4 k-points): 4 s on 4 vCPUs (Intel Xeon).", "Our DFT code, r²SCAN DFPT Γ-point phonons, permittivity and Born charges with their ground state (4 atoms, 256 k-points, 256-point k-mesh for the field's response in a reduced basis): 5.4 min on 4 vCPUs (Intel Xeon).", "pydefect, finite-size charge corrections, 8 runs: 2 to 3 s each on 4 vCPUs, summing to 17 s.", "Its runs, timed or not, include those on the perfect crystal, and the semilocal search for the defect's structures."]}}